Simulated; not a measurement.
{"property": "formation energy and charge levels of a defect in a 2D semiconductor or insulator", "host": "monolayer h-BN (honeycomb)", "formula": "BN", "defect": "P on a site of N beside P on a site of N", "symbol": "P_N–P_N", "series": ["Atoms on a site of N, beside another of the same, in monolayer h-BN, with what is put in changing", "Monolayers with P on the site of an anion beside P on the site of an anion, with the host changing"], "method": "Plane-wave PAW DFT in our DFT code, on a free-standing monolayer that repeats only in its plane, with no symmetry and no vibrations. r²SCAN+rVV10 made 74 rough relaxations in a cell of 50 sites at one k-point, from different sites, remade bonds, random moves and net spins, and from the lowest neutral shapes among 120 relaxations in a learned potential. The search had no starts from the learned potential PET-MAD. In 3,051 other cases its starts gave a neutral form over 0.1 eV (4% of a typical gap) below the other first starts' in 1.0%, and such a form of another defect in 2.4%. That test covered only neutral states. r²SCAN+rVV10 relaxed the lowest few at each charge in the main cell of 162 sites at Γ, and HSE06, which has no dispersion here, relaxed the lowest few of those, and each charge's shape at the next. r²SCAN+rVV10 also tried HSE06's lowest. rev-vdW-DF2 relaxed only r²SCAN+rVV10's lowest, or failing that HSE06's. Each of these three functionals has its own lattice, which is held. Forces were brought under 0.025 eV/Å. The charges from −2 to +2 were tried. The screened hybrid is a single point on HSE06's structure. It is r²SCAN with a share of exact exchange that follows the sheet's calculated screening, from 18% at short range to 100% at long range. Spin–orbit coupling is only in the values that name it, which are single points with any moment along the normal. Each listed charge's lowest state in the main cell was tested by our DFT code's search for lower electronic states. A charged cell is corrected to a lone defect by our own form of the dielectric-slab correction (after Komsa and others, Phys. Rev. X 4, 031044), with r²SCAN+rVV10's static polarisabilities and the far atoms' potentials.", "lab_check_and_known_error": "This kind missed its lab check for levels, sites and ionisation energies, and passed it for the type of doping. The levels were measured by tunnelling in Mo and W dichalcogenides on substrates, while these sheets are free, and are themselves uncertain by 0.1 to 0.35 eV. With spin–orbit shifts added, HSE06's one-electron levels missed 21 measured depths by 0.30 eV on average (14% of the gap, against a mark of 10%), mostly by being shallower, and ordered 87% of clearly different pairs rightly. Its charge transition levels missed 12 by 0.29 eV (15%), the screened hybrid's by 0.27 (14%), and both ordered only 55% rightly. HSE06 had the measured type of doping in 24 of 26 cases, and the site, shape or spin in 10 of 14, some of them measured on thicker crystals, and two hosts' ionisation energies missed by 3% on average. Before doubtful measurements were set aside those were 25 of 29, 10 of 15 and, for three hosts, 6%. No formation energy was checked against a measurement. In r²SCAN+rVV10, and mostly in Mo and W dichalcogenides, a cell about twice as large moved formation energies and levels by 0.02 eV on average (under 1% of the mean energy or gap), though a shallow carrier's can move by 0.2. In that functional VASP repeated 49 formation energies to 0.02 eV on average (0.7% of their mean size), and 99 levels to under 0.01 eV (0.3% of the gap). In 59 cases from across this kind, a search with three times the starts found an HSE06 state that was over 0.1 eV lower (4% of a typical gap) at 10 of 195 charges, by up to 0.85 eV, though at none in a Mo or W dichalcogenide.", "definitions": "A defect counts as named while its guests stay near their sites and no other atom leaves its own by most of a bond. Other defects of the same atoms, such as swaps, weren't searched in full. Charge transition levels are thermodynamic, between the lowest shapes and spins found at each charge, and include the weakly screened energy of charging a sheet in vacuum. Of the band gaps, only the screened hybrid's and G₀W₀'s have that energy too, so a level just beyond another method's edge (a negative depth) can be inside a free sheet's gap. The screened hybrid's depths can be a few tenths of an eV too large, as its gap is mostly wider than G₀W₀'s and lacks spin–orbit coupling. A substrate or a dielectric would narrow the gap, and make donors and acceptors shallower. A carrier spreads over the cell if its mean weight on the outer half of the atoms is over 60% of that on all. A charge that is only such a carrier isn't counted, and a method that doesn't hold a charge has no value for its levels. A defect that is positive at mid-gap acts as a donor, and one that is negative as an acceptor, while a neutral one may still be a deep trap. There two charges are given where a level lies within 0.1 eV, and a neutral defect's spread carrier counts as given up. The screening length is 2π times the in-plane polarisability. One-electron levels are Kohn–Sham eigenvalues above that method's valence band, aligned by the far atoms with no charge correction. They're among the ten bands on either side of the last filled one, less those that spread over the cell. Without spin or spin–orbit coupling each holds two electrons. HSE06's solid reservoirs have r²SCAN+rVV10's cells, which are scaled to its own minimum unless they hold layers, chains or molecules. In a limit that is rich in one of the host's elements, the monolayer sets the other's, and no further compound is considered. A method in which the monolayer is unstable against its elements has no such limits. Heights count from the bent sheet, and nearest atoms are in Å from the defect's middle, with z along the normal. Moments are Hirshfeld's. A small v is a vacancy.", "notes": ["The bottom of this sheet's conduction band is a weakly bound state near the vacuum level, so depths from it are less sure.", "P_N–P_N(+1) bends or strains the whole cell, so its energy depends on the cell's size.", "P_N–P_N(-1) bends or strains the whole cell, so its energy depends on the cell's size.", "In HSE06 the level to the charge +2 lies well inside the valence band, and isn't listed.", "At the charge -2, HSE06 didn't hold a further electron at the defect."], "host_values": {"lattice_constants_Å": {"HSE06": [2.495], "r²SCAN+rVV10": [2.499], "rev-vdW-DF2": [2.509]}, "bonds_in_HSE06_Å": {"B–N": [1.44]}, "band_gap_eV": {"HSE06": 5.67, "screened hybrid": 7.72, "r²SCAN+rVV10": 5.21, "rev-vdW-DF2": 4.36, "r²SCAN+rVV10 with spin–orbit coupling": 5.21, "G₀W₀ from r²SCAN, on HSE06's structure": 7.34}, "valence_band_from_the_vacuum_eV": {"HSE06": -6.57, "screened hybrid": -7.85, "r²SCAN+rVV10": -6.04, "rev-vdW-DF2": -5.97, "r²SCAN+rVV10 with spin–orbit coupling": -6.04}, "static_screening_length_in_r²SCAN+rVV10_Å": 8.6, "formation_energy_eV_per_formula_unit": {"HSE06": -2.67, "r²SCAN+rVV10": -2.69, "rev-vdW-DF2": -2.55}}, "formation_energy_when_neutral_eV": {"caution": "Some of these results are doubtful; see the notes after them.", "from black P and N₂ gas": {"HSE06": 7.73, "r²SCAN+rVV10": 8.02, "rev-vdW-DF2": 7.77}, "on the two limits": "They are lower bounds, since a guest's own compounds with the host's elements may form first, which can raise them by several eV.", "B-rich, with P from black P": {"HSE06": 2.4, "r²SCAN+rVV10": 2.65, "rev-vdW-DF2": 2.67}, "N-rich, with P from black P": {"HSE06": 7.73, "r²SCAN+rVV10": 8.02, "rev-vdW-DF2": 7.77}, "notes_on_the_results": {"caution": ["The defect bends or strains the whole cell, so its energies depend on the cell's size, and a substrate would change them."]}}, "energy_to_part_it_into_its_two_neutral_defects_eV": {"HSE06": 0.32, "r²SCAN+rVV10": 0.31, "rev-vdW-DF2": 0.3}, "charge_with_the_Fermi_level_at_mid_gap": {"HSE06": "0", "screened hybrid": "0", "r²SCAN+rVV10": "0", "rev-vdW-DF2": "0"}, "charges_stable_within_the_gap": {"HSE06": [0], "screened hybrid": [1, 0, -1]}, "charge_transition_levels": [{"transition": "(+1/0)", "from_the_vacuum_eV": {"HSE06": -6.82, "screened hybrid": -6.94, "r²SCAN+rVV10": -6.61, "rev-vdW-DF2": -6.56, "r²SCAN+rVV10 with spin–orbit coupling": -6.61}, "above_the_valence_band_eV": {"HSE06": -0.25, "screened hybrid": 0.91, "r²SCAN+rVV10": -0.57, "rev-vdW-DF2": -0.59, "r²SCAN+rVV10 with spin–orbit coupling": -0.57}, "below_the_conduction_band_eV": {"HSE06": 5.92, "screened hybrid": 6.81, "r²SCAN+rVV10": 5.78, "rev-vdW-DF2": 4.95, "r²SCAN+rVV10 with spin–orbit coupling": 5.78}}, {"transition": "(0/-1)", "from_the_vacuum_eV": {"HSE06": -0.56, "screened hybrid": -0.64, "r²SCAN+rVV10": -0.69, "r²SCAN+rVV10 with spin–orbit coupling": -0.69}, "above_the_valence_band_eV": {"HSE06": 6.01, "screened hybrid": 7.2, "r²SCAN+rVV10": 5.35, "r²SCAN+rVV10 with spin–orbit coupling": 5.35}, "below_the_conduction_band_eV": {"HSE06": -0.34, "screened hybrid": 0.52, "r²SCAN+rVV10": -0.15, "r²SCAN+rVV10 with spin–orbit coupling": -0.15}}], "agreement_of_the_methods": "HSE06, r²SCAN+rVV10 and rev-vdW-DF2 agree on the sign of the formation energy from the elements, and span 0.29 eV, or 4% of the largest. HSE06, screened hybrid, r²SCAN+rVV10 and rev-vdW-DF2 agree on its charge at mid-gap. From the vacuum, the 4 functionals' (+1/0) levels span 0.38 eV, or 7% of HSE06's gap. From the vacuum, the 3 functionals' (0/-1) levels span 0.13 eV, or 2% of HSE06's gap.", "states": [{"charge": 1, "method": "HSE06", "net_spin_μB": 1, "structure": "One P lies 1.29 Å along the normal and 0.19 Å sideways from a site of N, with 3 B at 1.90 and 1.94 (×2) Å. One P lies 1.29 Å along the normal and 0.19 Å sideways from a site of N, with 3 B at 1.90 and 1.94 (×2) Å. The two sites are 2.50 Å apart. The sheet bends by 1.1 Å across the cell. The P and the other P are 2.86 Å apart.", "largest_moments_μB": ["P 0.23", "P 0.22", "B 0.14", "B 0.07", "B 0.07", "N 0.06", "N 0.06"], "Bader_charges_e": ["P -0.50", "P -0.50"], "one_electron_levels_in_the_gap_eV": {"HSE06": ["4.22: up, empty, 66% on B, 21% on P, 12% on N", "4.65: up, empty, 72% on B, 16% on N, 12% on P", "4.88: up, empty, 66% on B, 18% on N, 16% on P", "5.39: up, empty, 54% on B, 29% on P, 17% on N", "5.45: up, empty, 72% on B, 18% on N, 9% on P", "0.77: down, empty, 41% on B, 41% on P, 19% on N", "4.29: down, empty, 66% on B, 21% on P, 13% on N", "4.69: down, empty, 72% on B, 16% on N, 12% on P", "4.98: down, empty, 67% on B, 19% on N, 14% on P", "5.50 (×2): down, empty, 64% on B, 19% on N, 16% on P"], "r²SCAN+rVV10 with spin–orbit coupling": ["0.07: empty", "3.66: empty", "3.71: empty", "4.00: empty", "4.03: empty", "4.20: empty", "4.28: empty", "4.78 (×2): empty", "4.82: empty", "4.89: empty", "5.13 (×2): empty", "5.17 (×2): empty"]}, "charge_correction_eV": 0.87, "nearest_atoms": ["P 0.73 -1.23 -2.24", "P -0.70 1.25 -2.24", "B -2.04 1.87 -0.98", "B 0.60 -2.71 -0.98", "B -0.92 -0.53 -1.59", "B 2.05 -0.28 -1.20", "B 0.78 1.92 -1.20", "N -1.90 3.25 -0.65", "N 1.87 -3.27 -0.65", "N -3.18 1.07 -0.68", "N -0.66 -3.29 -0.68", "N 0.65 3.27 -0.75", "N 3.15 -1.07 -0.75", "N -1.99 -1.15 -0.98", "N 1.97 1.13 -0.99", "B -0.62 3.97 -0.62", "B 3.13 -2.52 -0.62"]}, {"charge": 0, "method": "HSE06", "net_spin_μB": 0, "structure": "One P lies 1.26 Å along the normal and 0.27 Å sideways from a site of N, with 3 B at 1.87 (×2) and 1.91 Å. One P lies 1.26 Å along the normal and 0.27 Å sideways from a site of N, with 3 B at 1.87 (×2) and 1.91 Å. The two sites are 2.50 Å apart. The sheet bends by 1.3 Å across the cell. The P and the other P are 3.05 Å apart.", "Bader_charges_e": ["P -0.60", "P -0.60"], "one_electron_levels_in_the_gap_eV": {"HSE06": ["0.02: filled, 38% on P, 33% on N, 29% on B", "0.33: filled, 46% on P, 30% on B, 24% on N", "5.46: empty, 66% on B, 21% on P, 13% on N", "5.50: empty, 73% on B, 16% on N, 12% on P"], "r²SCAN+rVV10 with spin–orbit coupling": ["0.26 (×2): filled", "4.70 (×2): empty", "4.74 (×2): empty", "4.97 (×2): empty"]}, "nearest_atoms": ["P 0.76 -1.32 -2.28", "P -0.76 1.32 -2.28", "B 0.66 -2.73 -1.07", "B -2.04 1.94 -1.07", "B -0.84 -0.49 -1.79", "B 2.04 -0.31 -1.29", "B 0.76 1.92 -1.29", "N -1.90 3.29 -0.58", "N 1.89 -3.29 -0.58", "N 3.16 -1.08 -0.78", "N 0.65 3.27 -0.78", "N -0.63 -3.30 -0.75", "N -3.17 1.10 -0.76", "N 1.96 1.13 -1.10", "N -1.95 -1.12 -1.15", "B 3.13 -2.53 -0.58", "B -0.62 3.97 -0.58"]}, {"charge": -1, "method": "HSE06", "net_spin_μB": 1, "structure": "One B lies 1.20 Å along the normal and 0.39 Å sideways from a site of B, with 1 N at 1.50 Å and 2 P at 1.88 Å. One P lies 1.39 Å along the normal and 0.25 Å sideways from a site of N, with 3 B at 1.85, 1.88 and 1.90 Å. One P lies 1.40 Å along the normal and 0.25 Å sideways from a site of N, with 3 B at 1.85 and 1.90 (×2) Å. The sheet bends by 0.9 Å across the cell. The P and the other P are 2.99 Å apart.", "largest_moments_μB": ["B 0.49", "P 0.09", "P 0.09", "N 0.06"], "Bader_charges_e": ["B +1.12", "P -0.68", "P -0.67"], "one_electron_levels_in_the_gap_eV": {"HSE06": ["0.06: up, filled, 57% on N, 26% on B, 17% on P", "0.22: up, filled, 71% on N, 20% on B, 9% on P", "0.80: up, filled, 44% on P, 37% on B, 19% on N", "1.12: up, filled, 48% on P, 28% on N, 24% on B", "1.76: up, filled, 54% on P, 34% on B, 12% on N", "4.90: up, filled, 73% on B, 14% on P, 13% on N", "0.06: down, filled, 53% on N, 29% on B, 18% on P", "0.23 (×2): down, filled, 64% on N, 22% on B, 14% on P", "0.84: down, filled, 46% on P, 37% on B, 17% on N", "1.20: down, filled, 51% on P, 25% on N, 24% on B", "1.87: down, filled, 54% on P, 34% on B, 12% on N"], "r²SCAN+rVV10 with spin–orbit coupling": ["0.06 (×2): filled", "0.23 (×3): filled", "0.72: filled", "0.75: filled", "1.02: filled", "1.07: filled", "1.60: filled", "1.69: filled", "4.52: filled"]}, "charge_correction_eV": 1.0, "nearest_atoms": ["B -0.71 -0.41 -2.12", "P 1.03 -1.13 -2.26", "P -0.47 1.46 -2.26", "N -1.72 -1.00 -1.19", "B 0.91 -2.56 -1.08", "B -1.76 2.07 -1.07", "B 2.26 -0.17 -1.19", "B 0.98 2.04 -1.18", "B -2.88 -0.23 -0.81", "B -1.64 -2.38 -0.81", "N -1.64 3.42 -0.54", "N 2.14 -3.13 -0.56", "N 0.90 3.41 -0.67", "N 3.41 -0.93 -0.68", "N -2.91 1.24 -0.77", "N -0.38 -3.15 -0.77", "N 2.20 1.27 -0.97", "B -0.37 4.11 -0.51", "B 3.37 -2.37 -0.52"]}], "lowest_neutral_shapes_of_the_search": [{"method": "r²SCAN+rVV10, roughly, in the small cell", "above_the_lowest_eV": 0.0, "net_spin_μB": 0, "structure": "One P lies 1.27 Å along the normal and 0.28 Å sideways from a site of N, with 3 B at 1.87 (×2) and 1.91 Å. One P lies 1.27 Å along the normal and 0.28 Å sideways from a site of N, with 3 B at 1.87 (×2) and 1.91 Å. The two sites are 2.50 Å apart. The sheet bends by 0.8 Å across the cell. The P and the other P are 3.06 Å apart."}, {"method": "r²SCAN+rVV10, roughly, in the small cell", "above_the_lowest_eV": 0.2, "net_spin_μB": 0, "structure": "One P lies 1.17 Å along the normal and 0.23 Å sideways from a site of N, with 3 B at 1.88 (×2) and 1.90 Å. One P lies 1.17 Å along the normal and 0.23 Å sideways from a site of N, with 3 B at 1.88 (×2) and 1.90 Å. The two sites are 2.50 Å apart. The sheet bends by 0.6 Å across the cell. The P and the other P are 3.38 Å apart."}, {"method": "r²SCAN+rVV10, roughly, in the small cell", "above_the_lowest_eV": 2.14, "net_spin_μB": 0, "structure": "One B lies 0.41 Å along the normal and 0.88 Å sideways from a site of B, with 1 N at 1.48 Å, 1 B at 1.71 Å and 1 P at 1.84 Å. One P lies 1.71 Å along the normal and 0.51 Å sideways from a site of N, with 2 B at 1.84 and 1.97 Å and 1 P at 2.22 Å. From it, that site's other neighbours are 1 B at 2.91 Å. One P lies 1.54 Å along the normal and 0.30 Å sideways from a site of N, with 2 B at 1.88 and 1.95 Å and 1 P at 2.22 Å. The sheet bends by 0.8 Å across the cell. The P and the other P are 2.22 Å apart."}], "run_times": ["r²SCAN+rVV10 single point in our DFT code (50 atoms): 9 s on 4 vCPUs (AMD EPYC).", "r²SCAN+rVV10 rough relaxations of the search, up to eight in turn, in our DFT code, 14 runs (50 atoms): 83 to 2,524 s each on 4 vCPUs (AMD EPYC 9755).", "relaxations with a learned potential, and not DFT (50 atoms): 3 s on one shared H100.", "r²SCAN+rVV10 single point in our DFT code, 6 runs (162 atoms): 28 to 152 s each on 16 vCPUs (AMD EPYC, AMD EPYC 9755, Intel Xeon 6975P-C).", "r²SCAN+rVV10 relaxation in our DFT code, 8 runs (162 atoms): 118 to 2,238 s each on 16 vCPUs (AMD EPYC 9755, Intel Xeon 6975P-C).", "HSE06 single point in our DFT code (162 atoms): 16 s on one H200.", "HSE06 relaxation in our DFT code, 11 runs (162 atoms): 13 to 117 s each on one H100.", "HSE06 search for a lower electronic state in our DFT code, 4 runs (162 atoms): 27 to 32 s each on one H100.", "r²SCAN+rVV10 search for a lower electronic state in our DFT code, 4 runs (162 atoms): 160 to 284 s each on 16 vCPUs (AMD EPYC 9755, Intel Xeon 6975P-C, Intel Xeon Platinum 8375C).", "screened hybrid single point in our DFT code (162 atoms): 33 s on one H200.", "screened hybrid single point with a search for a lower electronic state in our DFT code, 4 runs (162 atoms): 39 to 93 s each on one H100.", "rev-vdW-DF2 single point in our DFT code (162 atoms): 27 s on 16 vCPUs (AMD EPYC).", "rev-vdW-DF2 relaxation with a search for a lower electronic state in our DFT code, 4 runs (162 atoms): 209 to 677 s each on 16 vCPUs (AMD EPYC 9755).", "r²SCAN+rVV10 spin–orbit single point in our DFT code (162 atoms): 14 s on one H200.", "r²SCAN+rVV10 spin–orbit single point with a search for a lower electronic state in our DFT code, 4 runs (162 atoms): 14 to 27 s each on one H100."]}